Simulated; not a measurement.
{"subject": "Diffusion of one V adatom on graphene", "series": ["Adatoms on graphene, in which the adatom changes", "V adatoms on free-standing monolayers, in which the monolayer changes"], "substrate": "The cell has C₅₀ and one adatom, in 12.27 × 12.27 Å at 60°, and is 15.5 Å high. The sheet is free-standing, with no atom held, and its unstrained r²SCAN+rVV10 lattice constant is 2.455 Å. The clean slab was relaxed in each semilocal method, also from one random shake, which found nothing lower by over 0.02 eV.", "method": {"r²SCAN+rVV10": "Plane-wave PAW in the DFT code, with a cutoff of 450 eV (the middle of a smooth one), 4 × 4 k-points centred on Γ, Gaussian smearing of 0.05 eV extrapolated to zero, and a dipole correction. Spin is collinear, with a free moment. Each site and saddle is converged to 0.03 eV/Å on DFT's own forces, and each saddle's DFT curvature along its path is negative or nearly zero, unless a doubt says otherwise. Forces had an SCF tolerance of 1e-6 eV an atom, which is looser than the default. Each energy had the default, and the program's search for lower electronic states.", "rev-vdW-DF2": "Converged in the same way at its own lattice constant (+0.4%), with a cutoff of 420 eV. Its points began at r²SCAN+rVV10's, and it had no search of its own for other sites or paths.", "PBEsol": "Converged in the same way at its own lattice constant (+0.2%), with a cutoff of 420 eV. Its points began at r²SCAN+rVV10's, and it had no search of its own for other sites or paths.", "search": "The learned potential PET-OMat-S v1.0.0, corrected to this case's 15 r²SCAN+rVV10 points, proposed the structures. From 4 unlike places it found 1 site and traced 3 paths between sites. Exchange with the surface's atoms isn't covered. Every energy here is DFT's, but which sites a saddle joins, and the stability of each point in other directions, rest on that corrected potential.", "left_out": "The energies have no zero-point or thermal part, and no spin–orbit coupling. The cell is neutral, and the surface has no defects but those named."}, "known_errors": ["Against 87 measured barriers on flat faces, mostly of metals, r²SCAN+rVV10's median error is 26% (0.08 eV), more often too high than too low, which misses our mark of 20%. Between cases that share an adatom or a substrate and differ by over 0.1 eV, it has the right order in 169 of 186 pairs, with a mean error of 47% of the mean difference. The measurements have errors too, and those of different laboratories sometimes differ severalfold. Only 9 of them aren't on metals (Ge(001), Si(001), TiO2(110), graphene), and there the median error is 31% (0.09 eV), or 26% in PBEsol.", "Against 26 measured adsorption energies of metal atoms, nearly all on metals, r²SCAN+rVV10's median error is 26% (0.53 eV; always guessing the measured median gives 15%), and it binds too strongly in 21. That misses our mark of 10%.", "A harder search from other starts, begun on another potential, was made for 10 random cases of this sort. It changed 1 of 8 barriers by over 0.03 eV (+0.03 eV), and 1 more had a value in only one of the searches. Rearranged structures are only met by chance, and it met one over 0.1 eV below the usual search's lowest in none of those cases. In one its lowest site was 0.4 eV (15%) higher.", "In 5 random cases on sheets, a wider cell changed barriers by a mean of 0.01 eV (2% of their mean size) and at most 0.02 eV, and adsorption energies by a mean of 0.03 eV (1% of their mean size) and at most 0.08 eV. In 1 case the larger cell gave no barrier."], "meanings": "An adsorption energy is from the clean slab and the free atom, and is negative where the atom binds. A barrier for hopping is the highest saddle on the lowest route that was found from the adatom's lowest site to a copy of it, less that site's energy. A structure counts as rearranged, and not as a site, if an atom of the slab has left its place, or if the adatom lies over 2 Å below where it would touch the slab from above (by covalent radii).", "energies_eV": {"barrier for hopping, in the easiest direction": {"r²SCAN+rVV10": 0.165}, "adsorption energy": {"r²SCAN+rVV10": -1.094}}, "agreement_between_methods": ["The barrier for hopping spans 0.203 eV among these 3 methods, or 80% of their mean size.", "The adsorption energy spans 0.481 eV among these 3 methods, or 36% of their mean size.", "They agree on the sign of each energy that more than one of them gives."], "rates_per_second": {"about": "At 25, 100, 250 and 400 °C, for crossing one copy of that saddle from the site that its barrier counts from, by transition-state theory with no tunnelling or recrossing. Every method takes r²SCAN+rVV10's prefactors, which treat the adatom alone, on a held slab, as a quantum harmonic oscillator. The prefactors haven't been checked against measurements, and an error of 0.1 eV in a barrier changes a rate 49-fold at 25 °C and 5.6-fold at 400 °C.", "hopping, in the easiest direction": {"prefactor": "1.7e12, 1.7e12, 1.7e12, 1.7e12 (from vibrations of 1.1, 2.4 and 5.5 THz at the site, and 1.8 and 4.9 THz across the saddle)", "note": "The barrier is under 3 kT from 400 °C in r²SCAN+rVV10. The motion is then no longer by separate hops, and the rate is only a scale.", "r²SCAN+rVV10": "2.7e9, 9.9e9, 4.3e10, 9.7e10", "rev-vdW-DF2": "2.4e8, 1.4e9, 1.1e10, 3.3e10", "PBEsol": "1.0e6, 1.8e7, 4.8e8, 2.9e9", "fastest_over_slowest": "2.7e3, 5.5e2, 90, 33"}}, "routes_in_r²SCAN+rVV10": {"barrier for hopping, in the easiest direction": "Routes of this height span the whole plane. On the corrected potential one of them has 2 moves, of 0.4 and 2.0 Å, and advances by (1.2, 2.1) Å."}, "sites_and_saddles_in_r²SCAN+rVV10": {"lowest site": {"place": "a hexagon's centre", "nearest_neighbours_A": "2 C at 2.37, 3 C at 2.38, 1 C at 2.41", "height_over_the_clean_slab's_outermost_atom_A": 1.89, "most_displaced_atom_of_the_slab": "C, by 0.04 Å", "adatom's_Bader_charge_e": 0.67, "adatom's_Hirshfeld_moment_muB": 3.78, "cell's_moment_muB": 4.25, "change_in_the_work_function_eV": -0.54, "atoms_around_the_adatom_A": "V 0.00 0.00 0.00; C -1.23 -0.69 -1.90; C 1.23 -0.69 -1.90; C 0.00 -1.41 -1.92; C 1.23 0.74 -1.90; C -1.23 0.74 -1.90; C 0.00 1.46 -1.92; C -2.46 -1.40 -1.88; C 2.47 -1.40 -1.88; C 0.00 -2.82 -1.91; C -2.46 1.45 -1.88; C 2.47 1.45 -1.88; C 0.00 2.87 -1.91; C -2.46 -2.81 -1.89; C -1.23 -3.52 -1.90; C 2.46 -2.81 -1.89; C -3.68 -0.69 -1.87; C 1.23 -3.52 -1.90; C 3.69 -0.69 -1.88; C -3.68 0.73 -1.88"}, "saddle of the hop": {"energy_over_the_lowest_site_eV": 0.165, "place": "a bond's middle", "nearest_neighbours_A": "2 C at 2.28", "height_over_the_clean_slab's_outermost_atom_A": 2.14, "most_displaced_atom_of_the_slab": "C, by 0.03 Å", "adatom's_Bader_charge_e": 0.56, "adatom's_Hirshfeld_moment_muB": 4.03, "cell's_moment_muB": 4.42, "change_in_the_work_function_eV": -0.66, "adatom's_rough_share_of_the_motion_along_the_path": 0.96, "atoms_around_the_adatom_A": "V 0.00 0.00 0.00; C 0.00 -0.71 -2.17; C 0.00 0.71 -2.17; C -1.23 -1.42 -2.14; C -1.23 1.42 -2.15; C 1.24 -1.42 -2.14; C 1.24 1.42 -2.15; C -2.46 -0.71 -2.14; C -2.46 0.71 -2.15; C 2.46 -0.71 -2.15; C 2.46 0.71 -2.15; C -1.23 -2.84 -2.14; C 1.23 -2.84 -2.14; C -1.23 2.84 -2.15; C 1.23 2.84 -2.15; C 0.00 -3.55 -2.15; C 0.00 3.55 -2.15"}}, "clean_surface": {"work_function_eV": {"r²SCAN+rVV10": 4.27, "rev-vdW-DF2": 4.4, "PBEsol": 4.31}}, "free_atom": {"moment_muB": {"r²SCAN+rVV10": 5.0, "rev-vdW-DF2": 5.0, "PBEsol": 5.0}, "has_fractional_occupations_in": ["rev-vdW-DF2", "PBEsol"], "note": "Each is that method's lowest state, while the real atom has 3 unpaired electrons (by ASE's table)."}, "run_times": ["r²SCAN+rVV10 scan of a sheet's lattice constant in the DFT code (2 atoms): 6 s on 8 vCPUs (AMD EPYC).", "r²SCAN+rVV10 relaxation of a clean slab (50 atoms): 67 s on 16 vCPUs (AMD EPYC).", "search for sites and paths on the learned potential PET-OMat-S v1.0.0 (51 atoms): 47 s on 8 vCPUs (AMD EPYC).", "r²SCAN+rVV10 single points that steer the search in the DFT code, 3 runs (51 atoms): 51 to 236 s each on 16 vCPUs (AMD EPYC).", "search for sites and paths on the learned potential PET-OMat-S v1.0.0, corrected to the DFT points so far, 3 runs (51 atoms): 95 to 209 s each on 8 vCPUs (AMD EPYC, Intel Xeon).", "r²SCAN+rVV10 points that settle a minimum, and its search for lower states, in the DFT code (51 atoms): 1,029 s on 16 vCPUs (Intel Xeon).", "r²SCAN+rVV10 points that settle a saddle, and its search for lower states, in the DFT code (51 atoms): 340 s on 16 vCPUs (Intel Xeon).", "r²SCAN+rVV10 single point of a clean slab, with the search for lower states, in the DFT code (50 atoms): 53 s on 16 vCPUs (AMD EPYC).", "r²SCAN+rVV10 states of a free atom in the DFT code (1 atoms): 68 s on 8 vCPUs (AMD EPYC).", "r²SCAN+rVV10 single points for the adatom's vibrations in the DFT code, 2 runs (51 atoms): 192 to 335 s each on 16 vCPUs (AMD EPYC).", "rev-vdW-DF2 scan of a sheet's lattice constant in the DFT code (2 atoms): 8 s on 8 vCPUs (AMD EPYC).", "rev-vdW-DF2 relaxation of a clean slab, 2 runs (50 atoms): 6 to 47 s each on 16 vCPUs (AMD EPYC).", "rev-vdW-DF2 single point of a clean slab, with the search for lower states, in the DFT code (50 atoms): 43 s on 16 vCPUs (AMD EPYC).", "rev-vdW-DF2 states of a free atom in the DFT code (1 atoms): 48 s on 8 vCPUs (AMD EPYC).", "rev-vdW-DF2 points that settle a minimum, and its search for lower states, in the DFT code (51 atoms): 146 s on 16 vCPUs (AMD EPYC).", "rev-vdW-DF2 points that settle a saddle, and its search for lower states, in the DFT code (51 atoms): 455 s on 16 vCPUs (Intel Xeon).", "PBEsol scan of a sheet's lattice constant in the DFT code (2 atoms): 5 s on 8 vCPUs (AMD EPYC).", "PBEsol relaxation of a clean slab, 2 runs (50 atoms): 5 to 38 s each on 16 vCPUs (AMD EPYC).", "PBEsol single point of a clean slab, with the search for lower states, in the DFT code (50 atoms): 46 s on 16 vCPUs (AMD EPYC).", "PBEsol states of a free atom in the DFT code (1 atoms): 22 s on 8 vCPUs (AMD EPYC).", "PBEsol points that settle a minimum, and its search for lower states, in the DFT code (51 atoms): 184 s on 16 vCPUs (AMD EPYC).", "PBEsol points that settle a saddle, and its search for lower states, in the DFT code (51 atoms): 369 s on 16 vCPUs (Intel Xeon)."]}